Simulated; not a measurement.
{"film": "amorphous Ga–Zn oxide (Ga:Zn = 5:1)", "defect": "one added H", "method": "Plane-wave PAW DFT in VASP 6.6.1, with the potentials In_d, Ga_d_GW, Zn, O and H, at 450 eV, in a periodic amorphous cell of about 72 metal atoms, made self-consistent at the one k-point (¼, ¼, ¼). Each run begins with a rough one in PBEsol, which in a charged cell gives a BRMIX warning, as it starts from neutral atoms. Every run is a single point at a structure that r²SCAN relaxed in our DFT code, in a cell that a learned potential had quenched. A defect's structure is a minimum from a search about one site. It needn't be the lowest there, nor its charge the stable one. The cell has one defect for about 100 O, and a uniform background cancels any charge. Its O are matched to the perfect film's by the least movement, which also names any vacant site, and a distance from the defect is from the nearest of that site and its H. r²SCAN and LAK are meta-GGAs, and HSE06 is a screened hybrid. A shift is a core electron's binding energy, as XPS sees it, less its element's mean in the perfect cell. An initial-state shift has no hole, and is that of the depth of r²SCAN's 1s level, for the metals too. A shift with the hole comes from the cost in total energy of taking an electron from one atom's O 1s, In 3d, Ga 2p or Zn 2p shell and out of the cell, while the valence electrons relax, without spin, and the atoms and the other core electrons are held. That cost less the 1s level's depth is set against its mean over eight O, or two atoms of that metal, drawn at random from the perfect cell, and the difference is added to the initial-state shift. A defect's cell is aligned with the perfect one on the levels of the half of the atoms that lie furthest from the defect. The atoms described are any hydroxyl's O, the nearest metal to any H on metal and, where electrons are trapped, the nearby metal or pair of metals whose spheres gain most s electrons in r²SCAN. Beside an H, those must also match the metals that hold the electrons in our DFT code. If that leaves no O or no metal, the most changed one is added, which is that within 4 Å whose 1s level the defect moves most, up or down. In, Ga and Zn count as bonded to O within 2.65, 2.35 and 2.5 Å, and to H within 2.45, 2.2 and 2.25, and H to O within 1.3.", "film's_making": "The film is modelled by 8 cubic, periodic and stoichiometric cells of 174 atoms, with no surface and no hydrogen of their own. A learned potential cooled each from a melt, at 10 K/ps from 1,900 to 700 K, at no pressure. r²SCAN relaxed the cells to zero pressure, though a cube keeps a shear stress of about 1 GPa, and aged them: it put a vacancy (neutral, and +2) or a proton at each O, or a hydride beside each metal atom, relaxed, undid that and relaxed again, and kept any form that was over 0.04 eV lower with no O–O or metal–metal bond. A wider search can still find lower ones. A sputtered or ALD film isn't made so, and its structure may differ.", "known_errors": "An initial-state shift can have the wrong sign beside a defect: in our first 450 or so defects, r²SCAN's hole added 0.4 to 1.0 eV at a hydroxyl, and took 0.3 to 1.0 eV from a metal with trapped electrons, 0.2 ± 0.1 from a hydride's metal and 0.1 ± 0.2 from an O beside a vacancy. Beside a charged defect that was alone, with no free carriers, the shifts would be roughly 0.2 eV higher for each positive charge and lower for each negative one, which can be 100% of them, and that isn't added. The few drawn atoms leave the zero of the shifts with a hole unsure by about 0.04 eV, or 8% of a shift of 0.5 eV. In five defects' cells, a cutoff of 600 eV or four k-points moved r²SCAN's shifts by at most 0.01 eV, or 2% of their mean size. Between gases, such shifts were within about 5% of those of PySCF with all electrons, though each metal had only two or three gases. No larger cell was tried, and no second code has repeated a film.", "lab_check": "Against hydroxyls' measured O 1s shifts in eight crystalline hydroxides and oxyhydroxides, r²SCAN's were 14% (0.16 eV) off on average, mostly too small, which passes our bar of 25%. LAK's and HSE06's were 12% off. In amorphous InGaZnO₄, ZnGa₂O₄ and ZnAl₂O₄, seven separations of O 1s from a metal's line, less the same in that metal's own oxide, were 92% (0.23 eV) off in r²SCAN, which misses that bar, though the sources themselves scatter by 0.1 to 0.3 eV. The shifts of metal–metal bonds in GaSe and InSe had the right sign and were 33% too small, but are too few for a test. No shift at a vacancy or a hydride was checked.", "series": "XPS shifts: added H atoms in amorphous Ga–Zn oxide (Ga:Zn = 5:1)", "cell": {"name": "cell 3, site 147", "atoms_with_no_defect": "Ga60 Zn12 O102", "side_Å": 12.83, "film's_density_g/cm³": 5.2}, "charge": "−1", "hydrogen_is": "H on metal", "atoms_within_4_Å_of_the_defect_or_described_below,_by_their_numbers_in_this_cell,_xyz_in_Å": "H 174: 0.00 0.00 0.00; Ga 20: 1.52 -0.29 0.56; Ga 54: -1.32 -0.61 -0.90; O 156: -2.06 -0.36 0.82; O 115: 1.96 -0.01 -1.36; O 85: 0.68 -0.80 2.36; O 137: 1.89 1.67 0.64; O 86: -1.21 0.75 -2.18; O 147: -0.19 -1.81 -1.97; Ga 42: -1.10 -1.34 2.16; O 80: 1.51 -2.29 0.37; Ga 27: -0.98 2.40 -1.41; O 117: -1.16 -2.78 0.73; Ga 25: 2.18 1.82 -1.27; O 84: -1.67 2.64 0.33; Ga 39: 1.04 -0.64 -2.90; Ga 13: 0.17 -3.16 -0.66; Zn 70: -3.05 1.28 0.82; O 149: 0.79 2.96 -1.62; O 110: 3.13 -0.84 1.43; O 111: -2.76 -1.80 -1.47; Ga 49: 1.65 3.09 1.73; Ga 38: 2.13 -1.98 2.62", "about_this_form": ["This form came from a search for H on metal, which usually isn't the lowest at this charge: in r²SCAN a hydroxyl beside a metal–metal bond is often lower."], "atoms": [{"line": "O 1s of atom 156", "is": "the most changed O within 4 Å", "neighbours_(and_how_many_O_each_metal_has)": "Ga at 1.89 Å (4 O), Ga at 1.92 Å (5 O), Zn at 1.92 Å (4 O); H at 2.25 Å", "from_the_defect_Å": 2.25, "in_the_perfect_film": "Ga at 1.83 Å (4 O), Ga at 1.97 Å (5 O), Zn at 1.98 Å (4 O)", "moved_from_there_Å": 0.72, "initial-state_shift_in_r²SCAN_eV": -0.79, "of_which_the_change_from_the_perfect_film_eV": -0.66, "shift_with_the_hole_eV": {"r²SCAN": -0.93, "LAK": -0.96, "HSE06": -0.95}}, {"line": "Ga 2p of atom 20", "is": "the nearest metal to an H on metal", "neighbours": "O at 1.92, 1.98, 2.00, 2.01 and 2.06 Å; H at 1.64 Å; nearest metal Ga at 2.74 Å", "from_the_defect_Å": 1.64, "in_the_perfect_film": "O at 1.89, 1.91, 1.95, 1.95 and 1.97 Å; nearest metal Ga at 2.73 Å", "moved_from_there_Å": 0.12, "initial-state_shift_in_r²SCAN_eV": -0.38, "of_which_the_change_from_the_perfect_film_eV": -0.46, "shift_with_the_hole_eV": {"r²SCAN": -0.55, "LAK": -0.53, "HSE06": -0.58}}], "other_atoms_within_4_Å": {"columns": "the atom (and its neighbours), its distance from the defect in Å, its initial-state shift in r²SCAN, and the change in that from the perfect film, in eV", "rows": ["Ga 54 (4 O and 1 H, was 4 O) 1.71 -0.02 -0.13", "O 115 (Ga3) 2.38 -0.46 -0.44", "O 85 (Ga3) 2.59 -0.45 -0.42", "O 137 (Ga3) 2.61 -0.06 -0.25", "O 86 (Ga2) 2.61 -0.09 -0.09", "O 147 (Ga3Zn) 2.68 0.25 -0.03", "Ga 42 (5 O) 2.77 -0.37 -0.21", "O 80 (Ga3) 2.77 -0.39 -0.05", "Ga 27 (4 O) 2.95 0.09 0.03", "O 117 (Ga4) 3.10 -0.36 -0.12", "Ga 25 (4 O) 3.11 -0.13 -0.18", "O 84 (Ga2Zn) 3.14 0.55 0.10", "Ga 39 (5 O) 3.15 0.00 -0.07", "Ga 13 (5 O) 3.23 -0.05 -0.06", "Zn 70 (4 O) 3.41 0.22 -0.28", "O 149 (Ga2Zn) 3.46 0.19 0.00", "O 110 (Ga3) 3.54 -0.46 -0.30", "O 111 (Ga3Zn) 3.61 0.18 -0.27", "Ga 49 (4 O) 3.91 0.39 0.00", "Ga 38 (4 O) 3.91 -0.04 -0.24"]}, "initial-state_shifts_in_r²SCAN_of_the_cell's_102_O": {"mean_change_from_the_perfect_film_of_the_12_within_4_Å_eV": -0.21, "greatest_eV": {"here": 0.98, "at_the_same_sites_in_the_perfect_film": 0.97}, "number_over_+0.8_eV": {"here": 4, "at_the_same_sites_in_the_perfect_film": 2}}, "rough_addition_to_the_shifts_beside_the_defect_if_it_were_alone,_with_no_background_or_free_carriers,_as_a_point_charge_in_the_film's_calculated_static_permittivity_eV": -0.24, "mean_seconds_for_one_hole_on_16_vCPUs,_with_the_last_two_starting_from_r²SCAN's_orbitals": {"the start in PBEsol": 307, "r²SCAN": 416, "LAK": 385, "HSE06": 3831}, "run_times": ["r²SCAN ground state, with core levels and field gradients, in VASP, 2 runs (174 to 175 atoms): 633 to 709 s each on 16 vCPUs (AMD EPYC, Intel Xeon).", "single points with a core hole in r²SCAN, then LAK, then HSE06, in VASP, 2 runs (175 atoms): 4,804 to 5,077 s each on 16 vCPUs (AMD EPYC).", "LAK ground state, with core levels and field gradients, in VASP (175 atoms): 623 s on 16 vCPUs (AMD EPYC).", "HSE06 ground state, with core levels and field gradients, in VASP (175 atoms): 4,029 s on 16 vCPUs (AMD EPYC)."]}